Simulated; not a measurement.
{"property": "binding energies and charge levels of a defect pair", "host": "monoclinic HfO₂", "formula": "HfO2", "space_group": "P2_1/c", "defect": "F on a site of O next to a vacancy of Hf", "symbol": "F_O–v_Hf", "method": "The defects' values and the gaps are calculated by DFT, and not measured. The main ones are the hybrid HSE06's, with PBE0's and r²SCAN's beside them where those were obtained. The program is the DFT code (and for some runs version 0.2.0), a plane-wave PAW code, at 420 eV, with one mean-value k-point in each supercell. In every functional the cell is held at r²SCAN's lattice, and the host's sites and the distances between them are r²SCAN's. At each charge r²SCAN relaxed many starts in the small cell (sites, bonds made or broken, spins and random moves), and the best of those in the main cell. HSE06 then relaxed the best few at the charges that might be stable, with further starts where a carrier might settle on one atom. PBE0, whose gap is wider, relaxed HSE06's lowest states again. Charged cells have Kumagai and Oba's correction (Phys. Rev. B 89, 195205), by our own code, with the static permittivity. Band edges are the perfect crystal's in the same functional, a hybrid's from a coarse mesh plus r²SCAN's change to a fine one, and they aren't shifted to the measured gap. As a check of the size, r²SCAN's lowest structures were relaxed again in the large cell. There is no spin–orbit coupling, dispersion term or vibrational energy. Each run's spin is collinear and fixed. Open shells with no net spin were tried only on dangling bonds in a covalent crystal, or where some moments had turned over by themselves. Holes on separate anions were mostly tried only with parallel spins, so their net spin is undecided.", "known_error": "Against 60 measured levels of pairs, most of them in Si and none a deep one in an oxide, this method's HSE06 missed by 0.09 eV on average and by at most 0.42, so close levels or spins may be in the wrong order, and 14 of the 60 came out metastable or at or beyond a band's edge. Against 18 measured binding energies HSE06 missed by 0.21 eV on average and by at most 0.74, nearly always binding too strongly. Other functionals' values weren't checked against measurements. Levels in wide-gap oxides and nitrides are probably less sure, since they move with the share of exact exchange. The large cell moved about 95% of r²SCAN's levels and bindings by 0.09 eV or less, though it tends to move a layered host's further. Searching 61 defects again, with three times the random moves, found a lower state in HSE06 for 5 of them, by 0.2 to 0.5 eV, and at 7 of 183 stable charges.", "definitions": "The two parts are nearest neighbours of their kinds of site, and an interstitial lies beside its partner or on an atom beside it. A binding energy is the separate parts' energy less the pair's, so it's positive where they attract. At a fixed charge the parts share it in the cheapest way that their counted states allow, which may leave a hole (h⁺) or an electron (e⁻) to the crystal. At a given Fermi level each has its own stable charge, and electrons come and go at that level. A neutral defect is the lowest of its neutral state and its charged ones with their carriers given to the crystal, at the band's edge or self-trapped. Each charge has the lowest sites, shape and spin that were found for it, so a level may join states on unlike sites. Levels are thermodynamic. Stable charges, structures and unlabelled values are HSE06's. A level at or just beyond an edge is of a localised state, and may lie inside the real gap, above all where HSE06's is too narrow. Another functional's values are for the same charges, from its own valence band, and may lie outside its own gap. They're left out where no such state was obtained in it, or its lowest isn't counted. A state isn't counted if a carrier has over 30% of its weight spread on the far half of the atoms, so shallow, hydrogen-like levels are missing, and such a donor or acceptor shows as charged across the gap. Nor is one in which the host breaks down at an extreme charge, by joining its anions with more holes than the parts bring or by further atoms leaving their sites, though most that have a milder charge's shape do count, as do most pairs with v_O at +2. Such states weren't searched in full. A state's energy is its cell's less the perfect cell's, with its electrons exchanged at the valence band's top and no reservoir for its atoms. Its nearest atoms are in Å from its middle. An atom's moment is the spin in its share of the cell, which can be a neighbour's dangling bond's. A small v is a vacancy.", "notes_with_values_in_HSE06_unless_they_name_another_method": ["Some of these results are doubtful; see the notes after them."], "band_gap_eV": {"HSE06": 5.69, "PBE0": 6.45, "r2SCAN": 4.59}, "binding_energies": {"at_fixed_charge": [{"reaction": "F_O(+1) + v_Hf(+1) → F_O–v_Hf(+2)", "binding_eV": {"HSE06": -0.01, "r2SCAN": 0.24}}, {"reaction": "F_O(+1) + v_Hf(0) → F_O–v_Hf(+1)", "binding_eV": {"HSE06": 0.2, "PBE0": 0.19, "r2SCAN": 0.33, "r2SCAN_in_the_large_cell": 0.34}}, {"reaction": "F_O(+1) + v_Hf(-1) → F_O–v_Hf(0)", "binding_eV": {"HSE06": 1.05, "PBE0": 1.05, "r2SCAN": 1.02, "r2SCAN_in_the_large_cell": 1.03}}, {"reaction": "F_O(+1) + v_Hf(-2) → F_O–v_Hf(-1)", "binding_eV": {"HSE06": 1.38, "PBE0": 1.39, "r2SCAN": 1.34, "r2SCAN_in_the_large_cell": 1.36}}, {"reaction": "F_O(+1) + v_Hf(-4) → F_O–v_Hf(-3)", "binding_eV": {"HSE06": 1.89, "PBE0": 1.9, "r2SCAN": 1.83, "r2SCAN_in_the_large_cell": 1.81}}], "by_fermi_level_in_HSE06": [{"fermi_level": "the host's own trapped hole's", "reaction": "F_O(+1) + v_Hf(+1) → F_O–v_Hf(+2)", "doubt": "Undecided, since in HSE06 it would move by -0.8 eV with the rearranged states that aren't counted.", "binding_eV": {"HSE06": -0.01}}, {"fermi_level": "mid-gap", "reaction": "F_O(+1) + v_Hf(-4) → F_O–v_Hf(-3)", "binding_eV": {"HSE06": 1.89}}, {"fermi_level": "the conduction band's bottom", "reaction": "F_O(-1) + v_Hf(-4) → F_O–v_Hf(-3) + 2 e⁻", "binding_eV": {"HSE06": 1.69}}], "between_neutral_defects_in_HSE06": {"binding_eV": {"HSE06": 4.6}, "with_their_carriers_in_the_crystal": []}, "further_apart_in_r2SCAN": {"charge": -3, "about": "Some pairings beyond nearest neighbours, on the nearest pair's kinds of site, each relaxed once at its spin, with no search. A negative energy means that it's bound more strongly.", "pairings": [{"sites_apart_Å": 3.57, "energy_above_the_nearest_pair_eV": {"r2SCAN": 0.98}}, {"sites_apart_Å": 3.73, "energy_above_the_nearest_pair_eV": {"r2SCAN": 1.1}}, {"sites_apart_Å": 3.92, "energy_above_the_nearest_pair_eV": {"r2SCAN": 1.07}}, {"sites_apart_Å": 4.28, "energy_above_the_nearest_pair_eV": {"r2SCAN": 1.06}}, {"sites_apart_Å": 4.52, "energy_above_the_nearest_pair_eV": {"r2SCAN": 1.14}}, {"sites_apart_Å": 4.77, "energy_above_the_nearest_pair_eV": {"r2SCAN": 1.03}}, {"sites_apart_Å": 4.87, "energy_above_the_nearest_pair_eV": {"r2SCAN": 1.06}}, {"sites_apart_Å": 4.98, "energy_above_the_nearest_pair_eV": {"r2SCAN": 1.12}}]}}, "stable_charges_in_HSE06": [2, 1, 0, -1, -3], "charge_transition_levels": [{"transition": "(+2/+1)", "above_valence_band_eV": {"HSE06": 0.55, "r2SCAN": -0.14}, "below_conduction_band_in_HSE06_eV": 5.14}, {"transition": "(+1/0)", "above_valence_band_eV": {"HSE06": 1.13, "PBE0": 1.5, "r2SCAN": 0.43, "r2SCAN_in_the_large_cell": 0.41}, "below_conduction_band_in_HSE06_eV": 4.56}, {"transition": "(0/-1)", "above_valence_band_eV": {"HSE06": 1.78, "PBE0": 2.16, "r2SCAN": 0.98, "r2SCAN_in_the_large_cell": 0.99}, "below_conduction_band_in_HSE06_eV": 3.91}, {"transition": "(-1/-3)", "above_valence_band_eV": {"HSE06": 1.81, "PBE0": 2.2, "r2SCAN": 0.97, "r2SCAN_in_the_large_cell": 0.98}, "below_conduction_band_in_HSE06_eV": 3.87}], "levels_of_metastable_charges_between": [{"transition": "(-1/-2)", "above_valence_band_eV": {"HSE06": 1.91, "r2SCAN": 0.98}, "below_conduction_band_in_HSE06_eV": 3.77}, {"transition": "(-2/-3)", "above_valence_band_eV": {"HSE06": 1.71, "r2SCAN": 0.97}, "below_conduction_band_in_HSE06_eV": 3.97}], "parts_alone": {"F_O": {"stable_charges_in_HSE06": [1, 0, -1], "charge_transition_levels": [{"transition": "(+1/0)", "above_valence_band_eV": {"HSE06": 5.53, "PBE0": 5.93}, "below_conduction_band_in_HSE06_eV": 0.16}, {"transition": "(0/-1)", "above_valence_band_eV": {"HSE06": 5.65, "PBE0": 6.05}, "below_conduction_band_in_HSE06_eV": 0.04}]}, "v_Hf": {"stable_charges_in_HSE06": [1, 0, -1, -4], "charge_transition_levels": [{"transition": "(+1/0)", "above_valence_band_eV": {"HSE06": 0.75, "r2SCAN": -0.04}, "below_conduction_band_in_HSE06_eV": 4.94}, {"transition": "(0/-1)", "above_valence_band_eV": {"HSE06": 1.98, "PBE0": 2.36, "r2SCAN": 1.12, "r2SCAN_in_the_large_cell": 1.09}, "below_conduction_band_in_HSE06_eV": 3.71}, {"transition": "(-1/-4)", "above_valence_band_eV": {"HSE06": 2.08, "PBE0": 2.47, "r2SCAN": 1.25, "r2SCAN_in_the_large_cell": 1.24}, "below_conduction_band_in_HSE06_eV": 3.61}], "levels_of_metastable_charges_between": [{"transition": "(-1/-2)", "above_valence_band_eV": {"HSE06": 2.11, "PBE0": 2.49, "r2SCAN": 1.3, "r2SCAN_in_the_large_cell": 1.32}, "below_conduction_band_in_HSE06_eV": 3.58}, {"transition": "(-2/-3)", "above_valence_band_eV": {"HSE06": 2.25, "PBE0": 2.63, "r2SCAN": 1.29, "r2SCAN_in_the_large_cell": 1.26}, "below_conduction_band_in_HSE06_eV": 3.44}, {"transition": "(-3/-4)", "above_valence_band_eV": {"HSE06": 1.89, "PBE0": 2.28, "r2SCAN": 1.15, "r2SCAN_in_the_large_cell": 1.14}, "below_conduction_band_in_HSE06_eV": 3.8}]}}, "states": [{"method": "HSE06", "charge": 2, "stable_for_fermi_levels_eV": [0.0, 0.55], "net_spin_μB": 3, "structure": "One O lies between the sites, with 1 O at 1.19 Å. One F lies on a 3-fold site of O, with 2 Hf at 2.05 to 2.14 Å and 3 O at 2.49 to 2.64 Å. A 7-fold site of Hf is empty, 1.14 Å from the O and 2.30 Å from the F. A 3-fold site of O is empty, 1.22 Å from the O and 2.65 Å from the F. The two empty sites are 2.05 Å apart. Those two atoms are 2.49 Å apart. Its largest moments, in μB, are 1.01 on O, 0.89 on O, 0.61 on O and 0.37 on O.", "energy_eV": {"HSE06": 15491.709}, "of_which_Kumagai_Oba_correction_eV": -0.308, "nearest_atoms": ["O 0.17 -0.05 -0.79", "F -0.09 0.83 1.53", "O 0.21 1.11 -1.01", "Hf 1.63 -0.25 1.84", "Hf -1.44 2.36 2.15", "O 2.79 -1.37 0.56", "Hf 2.08 -2.61 -1.07", "O -2.55 1.39 0.64", "O -1.79 -1.42 -2.05", "O -2.01 1.34 -2.29", "O -2.10 -1.52 0.76", "O 1.17 -1.68 -2.72", "O -0.60 1.63 3.99", "O 0.22 -3.39 -1.15", "O 0.38 -1.74 2.32", "O 0.36 3.38 2.40", "O 2.22 1.18 3.14", "O 2.54 1.28 0.49", "O -3.78 -1.75 -2.82"]}, {"method": "HSE06", "charge": 1, "stable_for_fermi_levels_eV": [0.55, 1.13], "net_spin_μB": 2, "structure": "One O lies between the sites, with 1 O at 1.19 Å. One F lies on a 3-fold site of O, with 2 Hf at 2.05 to 2.14 Å and 3 O at 2.50 to 2.64 Å. A 7-fold site of Hf is empty, 1.15 Å from the O and 2.29 Å from the F. A 3-fold site of O is empty, 1.24 Å from the O and 2.64 Å from the F. The two empty sites are 2.05 Å apart. Those two atoms are 2.50 Å apart. Its largest moments, in μB, are 1.02 on O and 0.85 on O.", "energy_eV": {"HSE06": 15492.255}, "of_which_Kumagai_Oba_correction_eV": -0.229, "nearest_atoms": ["O 0.18 -0.04 -0.80", "F -0.08 0.83 1.53", "O 0.21 1.13 -1.02", "Hf 1.63 -0.26 1.85", "Hf -1.44 2.36 2.16", "O 2.79 -1.38 0.57", "Hf 2.09 -2.62 -1.06", "O -1.64 -1.42 -2.03", "O -2.56 1.39 0.66", "O -2.10 -1.51 0.77", "O -2.05 1.33 -2.27", "O -0.60 1.62 4.00", "O 1.22 -1.72 -2.73", "O 0.25 -3.42 -1.13", "O 0.38 -1.74 2.33", "O 0.36 3.37 2.41", "O 2.22 1.17 3.15", "O 2.54 1.27 0.50"], "next_state_found": {"method": "HSE06", "higher_by_eV": {"HSE06": 0.17}, "net_spin_μB": 2, "structure": "One F lies on a 4-fold site of O, with 3 Hf at 2.15 to 2.35 Å and 3 O at 2.50 to 2.72 Å. One O lies between the sites, with 1 O at 1.19 Å. A 7-fold site of Hf is empty, 2.31 Å from the F and 1.13 Å from the O. A 3-fold site of O is empty, 4.18 Å from the F and 1.31 Å from the O. The two empty sites are 2.05 Å apart. Those two atoms are 3.36 Å apart. Its largest moments, in μB, are 1.04 on O and 0.81 on O."}}, {"method": "HSE06", "charge": 0, "stable_for_fermi_levels_eV": [1.13, 1.78], "net_spin_μB": 1, "structure": "One O lies between the sites, with 1 O at 1.30 Å and 2 Hf at 2.37 to 2.88 Å. One F lies on a 3-fold site of O, with 2 Hf at 2.09 to 2.14 Å and 2 O at 2.45 to 2.55 Å. A 7-fold site of Hf is empty, 1.88 Å from the O and 2.13 Å from the F. A 3-fold site of O is empty, 1.04 Å from the O and 2.86 Å from the F. The two empty sites are 2.04 Å apart. Those two atoms are 2.76 Å apart. Its largest moments, in μB, are 0.53 on O and 0.41 on O.", "energy_eV": {"HSE06": 15493.381}, "of_which_Kumagai_Oba_correction_eV": 0, "nearest_atoms": ["O 0.01 1.06 0.34", "F 0.82 -1.58 0.31", "O -0.03 0.50 1.52", "Hf 1.93 -3.17 -0.46", "Hf 1.59 -0.97 2.22", "Hf 2.01 2.14 -0.34", "Hf -0.68 1.70 -2.70", "O -1.73 -2.08 -1.51", "O 1.09 2.63 -2.14", "O -2.12 0.67 -1.71", "O -2.22 -2.15 1.31", "O -2.71 0.75 1.21", "O 3.03 -2.07 1.23", "O 0.74 3.59 0.32", "O 2.59 0.60 1.00", "O 0.58 0.17 -3.25", "O 0.25 -2.30 2.89", "O 1.16 -2.43 -2.28", "O 0.18 -4.16 -0.67", "Hf -1.57 1.73 2.66", "O -1.61 3.22 -1.39", "O 2.95 0.56 -1.59"], "next_state_found": {"method": "HSE06", "higher_by_eV": {"HSE06": 0.07}, "net_spin_μB": 1, "structure": "One F lies on a 3-fold site of O, with 2 Hf at 2.06 to 2.15 Å and 3 O at 2.39 to 2.66 Å. One O lies between the sites, with 1 O at 1.31 Å and 1 Hf at 2.25 Å. A 7-fold site of Hf is empty, 2.13 Å from the F and 1.23 Å from the O. A 3-fold site of O is empty, 2.89 Å from the F and 1.36 Å from the O. The two empty sites are 2.05 Å apart. Those two atoms are 2.39 Å apart. Its largest moments, in μB, are 0.64 on O and 0.32 on O."}}, {"method": "HSE06", "charge": -1, "stable_for_fermi_levels_eV": [1.78, 1.81], "net_spin_μB": 0, "structure": "One O lies between the sites, with 1 O at 1.43 Å and 2 Hf at 2.22 to 2.43 Å. One F lies on a 3-fold site of O, with 2 Hf at 2.07 to 2.16 Å and 2 O at 2.44 to 2.54 Å. A 7-fold site of Hf is empty, 2.13 Å from the O and 2.14 Å from the F. A 3-fold site of O is empty, 1.34 Å from the O and 2.83 Å from the F. The two empty sites are 2.04 Å apart. Those two atoms are 2.98 Å apart.", "energy_eV": {"HSE06": 15495.159}, "of_which_Kumagai_Oba_correction_eV": 0.418, "nearest_atoms": ["O 0.01 1.22 0.57", "F 0.83 -1.62 0.20", "O -0.05 0.28 1.64", "Hf 1.93 -3.22 -0.52", "Hf 1.87 2.04 -0.32", "Hf 1.53 -1.01 2.15", "Hf -0.69 1.63 -2.74", "O -1.74 -2.14 -1.57", "O 1.06 2.55 -2.18", "O -2.14 0.61 -1.78", "O -2.75 0.69 1.11", "Hf -1.44 1.63 2.47", "O -2.24 -2.22 1.25", "O 3.01 -2.13 1.17", "O 0.77 3.67 0.21", "O 2.59 0.53 0.97", "O 1.17 -2.51 -2.35", "O 0.56 0.10 -3.30", "O 0.27 2.75 2.88", "O 0.24 -2.40 2.83", "O 0.18 -4.21 -0.72", "O -2.07 3.17 1.15", "O -1.62 3.17 -1.45", "O 2.92 0.48 -1.62"], "next_state_found": {"method": "HSE06", "higher_by_eV": {"HSE06": 0.52}, "net_spin_μB": 0, "structure": "One O lies between the sites, with 1 O at 1.45 Å and 1 Hf at 2.03 Å. One F lies on a 3-fold site of O, with 2 Hf at 2.05 to 2.13 Å and 3 O at 2.45 to 2.65 Å. A 7-fold site of Hf is empty, 1.37 Å from the O and 2.17 Å from the F. A 3-fold site of O is empty, 1.15 Å from the O and 2.96 Å from the F. The two empty sites are 2.05 Å apart. Those two atoms are 2.48 Å apart."}}, {"method": "HSE06", "charge": -2, "stable_for_fermi_levels_eV": null, "net_spin_μB": 1, "structure": "One F lies on a 3-fold site of O, with 2 Hf at 2.06 to 2.16 Å and 2 O at 2.49 to 2.67 Å. A 7-fold site of Hf is empty, 2.10 Å from the F. Its largest moments, in μB, are 0.79 on O.", "energy_eV": {"HSE06": 15497.072}, "of_which_Kumagai_Oba_correction_eV": 1.036}, {"method": "HSE06", "charge": -3, "stable_for_fermi_levels_eV": [1.81, 5.69], "net_spin_μB": 0, "structure": "One F lies on a 3-fold site of O, with 2 Hf at 2.06 to 2.16 Å and 2 O at 2.49 to 2.67 Å. A 7-fold site of Hf is empty, 2.11 Å from the F.", "energy_eV": {"HSE06": 15498.785}, "of_which_Kumagai_Oba_correction_eV": 1.812, "nearest_atoms": ["F 0.60 0.79 -0.35", "Hf 2.35 1.84 -0.08", "Hf -0.22 1.35 -2.27", "O 1.27 -1.89 0.62", "O 0.14 -0.08 2.44", "O -1.34 -2.38 -1.21", "O -1.81 0.38 -1.42", "O -1.83 -2.48 1.62", "O -2.38 0.46 1.49", "O 1.55 2.45 -1.95", "O 1.13 3.30 0.64", "O 1.01 -0.13 -2.96", "O -1.22 2.92 -1.06", "O 2.96 0.36 1.32", "O 3.36 0.26 -1.28"], "next_state_found": {"method": "HSE06", "higher_by_eV": {"HSE06": 0.08}, "net_spin_μB": 0, "structure": "One F lies on a 3-fold site of O, with 2 Hf at 2.07 to 2.14 Å and 1 O at 2.46 Å. A 7-fold site of Hf is empty, 2.10 Å from the F."}}, {"method": "HSE06", "charge": -4, "stable_for_fermi_levels_eV": null, "net_spin_μB": 1, "structure": "One F lies on a 3-fold site of O, with 2 Hf at 2.09 to 2.11 Å and 2 O at 2.54 to 2.65 Å. A 7-fold site of Hf is empty, 2.05 Å from the F. Its largest moments, in μB, are 0.27 on Hf.", "energy_eV": {"HSE06": 15505.003}, "of_which_Kumagai_Oba_correction_eV": 2.709}, {"method": "HSE06", "charge": -5, "stable_for_fermi_levels_eV": null, "net_spin_μB": 0, "structure": "One F lies 0.39 Å from a 3-fold site of O, with 2 Hf at 2.08 to 2.11 Å and 3 O at 2.54 to 2.65 Å. A 7-fold site of Hf is empty, 2.10 Å from the F.", "energy_eV": {"HSE06": 15511.178}, "of_which_Kumagai_Oba_correction_eV": 3.749}], "search": {"charges_tried": [-5, -4, -3, -2, -1, 0, 1, 2], "r2SCAN_relaxations_in_the_small_cell": 475, "r2SCAN_relaxations_in_the_main_cell": 45, "HSE06_relaxations": 47}, "host_crystal": {"lattice": "relaxed in r²SCAN", "primitive_cell_Å": ["5.1140 0.0000 -0.0063", "0.0000 5.1815 0.0000", "-0.8642 0.0000 5.2243"], "atoms_Å": ["Hf 0.8923 0.2168 1.5230", "Hf 3.3574 4.9648 3.6950", "Hf 3.7896 2.8075 1.0828", "Hf 0.4602 2.3740 4.1351", "O -0.1845 3.8465 2.7241", "O 4.4343 1.3350 2.4938", "O 4.0022 1.2557 5.1060", "O 0.2476 3.9258 0.1120", "O 1.6318 0.8613 3.4243", "O 2.6180 4.3202 1.7937", "O 2.1859 3.4521 4.4058", "O 2.0639 1.7294 0.8121"], "static_permittivity_in_r2SCAN_xx_yy_zz": [19.8, 18.3, 15.0], "supercells": {"small": {"atoms": 96, "nearest_image_Å": 10.6}, "main": {"atoms": 144, "nearest_image_Å": 12.4, "matrix": [[-1, 2, -1], [1, 2, 1], [2, -1, -1]], "k_point": [0.23, -0.23, -0.208]}, "large": {"atoms": 288, "nearest_image_Å": 15.9}}}, "notes_on_the_results": {"notes_with_values_in_HSE06_unless_they_name_another_method": ["F_O–v_Hf(+2) has more of the host's atoms off their sites than at -3, so its further carriers may be held by the rearranged host as much as by the defect.", "F_O–v_Hf(+2) wasn't searched in full, and its shape wasn't carried to further charges.", "F_O–v_Hf(+1) has more of the host's atoms off their sites than at -3, so its further carriers may be held by the rearranged host as much as by the defect.", "F_O–v_Hf(0) has more of the host's atoms off their sites than at -3, so its further carriers may be held by the rearranged host as much as by the defect.", "F_O–v_Hf(-1) has more of the host's atoms off their sites than at -3, so its further carriers may be held by the rearranged host as much as by the defect.", "As the cell gives it, F_O would also take the charge -2 within 0.3 eV of the conduction band. That isn't counted, as those electrons may be the host's own, and so may those of any level as near to that band.", "v_Hf(+1) is metastable: in r²SCAN the same atoms are 0.15 eV lower as another defect, which isn't counted and wasn't itself searched. There: One O lies 0.82 Å from a 7-fold site of Hf, with 2 O at 1.31 to 1.41 Å. A 3-fold site of O is empty, 1.85 Å from the O. Its largest moments, in μB, are 0.39 on O and 0.38 on O.", "v_Hf(+1) has more of the host's atoms off their sites than at -4, so its further carriers may be held by the rearranged host as much as by the defect.", "v_Hf(+1) wasn't searched in full, and its shape wasn't carried to further charges or to pairs, so a pair's binding against it may be too weak.", "v_Hf(0) has more of the host's atoms off their sites than at -4, so its further carriers may be held by the rearranged host as much as by the defect.", "v_Hf(-1) has more of the host's atoms off their sites than at -4, so its further carriers may be held by the rearranged host as much as by the defect.", "v_Hf(-2) has more of the host's atoms off their sites than at -4, so its further carriers may be held by the rearranged host as much as by the defect.", "v_Hf(-4) has a charge correction of 2.8 eV, so its energy is less sure.", "v_Hf(+2) has a state in which atoms of the host have joined or left their sites to take the further holes, which isn't counted. It would lie under the less positive charges for a Fermi level below 0.83 eV.", "In HSE06 the host traps a hole by itself, 0.10 eV from the band's edge, so a further one that a defect holds no more than 0.05 eV deeper isn't counted."]}, "run_times": ["search of many r²SCAN relaxations, four at a time, in the small cell, 13 runs (95 to 96 atoms): 2,033 to 5,712 s each on 16 vCPUs (AMD EPYC).", "r²SCAN relaxation, in the main cell, 54 runs: 74 to 558 s each on 8 vCPUs (AMD EPYC).", "HSE06 band edges, in the primitive cell (12 atoms): 17 s on 32 vCPUs (AMD EPYC).", "r²SCAN band edges, in the primitive cell, 2 runs (12 atoms): 8 to 42 s each on 32 vCPUs (AMD EPYC).", "HSE06 relaxation, in the main cell, 48 runs: 7 to 41 s each on one H100.", "r²SCAN relaxation, in the large cell: 94 s on 32 vCPUs (AMD EPYC).", "r²SCAN relaxation, in the large cell, 4 runs: 7 to 15 s each on one H100.", "PBE0 relaxation, in the main cell, 5 runs: 6 to 14 s each on one H100.", "PBE0 band edges, in the primitive cell (12 atoms): 15 s on 32 vCPUs (AMD EPYC)."]}